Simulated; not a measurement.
{"formula": "Na2CaPaS4", "space_group": "P2/m", "property": "altermagnetism and spin splitting", "method": {"name": "r²SCAN", "program": "dft", "known_error": "Its classing of a given order agreed with a second analysis for all 137 antiferromagnets in our tests, so it is as sure as the calculated order and structure."}, "notes": ["The values leave out spin–orbit coupling.", "The remaining notes are on the crystal's structure and ground state.", "Few compounds of Pa have been made, so a missing competing phase is likelier than usual.", "A partly filled 5f shell has several states in r²SCAN, and a calculation can end in one that is up to 0.1 eV per atom above the lowest, with another gap and another ranking of the magnetic orders.", "The moments on protactinium are the spins alone, without the orbital moment, which opposes the spin and is usually as large or larger. The real moments on protactinium, and their order, may be quite different, or they may vanish.", "r²SCAN puts the filled 5f levels of protactinium too high and the empty ones too low, so the real gap may be much wider than r²SCAN's.", "With spin–orbit coupling a gap in r²SCAN is usually too narrow, so it needn't be nearer the real one than the gap without.", "r²SCAN can choose the wrong magnetic order, or give one to a crystal that really has none."], "structure": {"cell": {"a": 6.994, "b": 4.085, "c": 6.992, "beta": 109.18}, "sites": [["Na", "1a", 0, 0, 0], ["Na", "1e", 0.5, 0.5, 0], ["Ca", "1f", 0, 0.5, 0.5], ["Pa", "1g", 0.5, 0, 0.5], ["S", "2m", 0.2546, 0, 0.7292], ["S", "2n", 0.265, 0.5, 0.2684]], "relaxed_in": "r²SCAN", "starting_structure": "a calculated one from the Alexandria database"}, "values": {"is_altermagnet": false, "largest_spin_moment_within_a_sphere_μB": 0.92}, "ground_state": {"method": "r²SCAN", "program": "dft", "energy_above_hull_meV_per_atom": 13, "magnetic_order": "antiferromagnetic"}, "notes_on_the_results": {"notes": ["In the calculated order, spins are opposed in all of the Pa–Pa pairs at 4.09 Å. The real crystal's pattern can be another.", "It isn't an altermagnet, since a translation takes one spin's atoms to the other's, which makes the two spins' bands the same at every k-point. None of the orders that were searched is one."]}}